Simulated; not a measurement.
{"formula": "RbTl2MoF6", "space_group": "P2_1/c", "property": "electric field gradients and quadrupole couplings", "method": {"name": "r²SCAN+U (U = 2.7 eV on Mo)", "program": "dft", "known_error": "In our tests on 74 crystals, none a known magnet or with a U, 83 quadrupole couplings lay typically 10% from the measured ones, but small ones can be far off, and in four salts with nearly degenerate d orbitals Fe's Mössbauer splittings were mostly 1.6 to 3 times too large."}, "notes": ["The gradients are for atoms at rest. Vzz is the tensor's principal value of largest size. A coupling is the size of eQVzz/h, for the isotope's tabulated quadrupole moment Q (Stone, IAEA, INDC(NDS)-0833, 2021). A site's number counts its element's sites in the structure's order.", "Spin–orbit coupling is left out, which can move the gradients at and beside Tl. In our tests it moved some heavy elements' by next to nothing, and Bi's in Bi₂Se₃ by over half.", "We haven't compared a gradient at Tl with measurement, so the known error doesn't cover it.", "The gradients are those of the magnetic state, whose order, uneven filling of the orbitals or slight distortion can give a site a gradient or an asymmetry that the structure's symmetry forbids. Where it makes a site's atoms differ, the largest is given. An NQR line leaves out the hyperfine field of that order, which would split it.", "The remaining notes are on the crystal's structure and ground state.", "The gap in r²SCAN+U may be too narrow, but a U on Mo or W can also open a gap in a crystal that is really a metal.", "r²SCAN+U can choose the wrong magnetic order, or give one to a crystal that really has none."], "caution": "Some of these results are doubtful; see the notes after them.", "structure": {"cell": {"a": 6.123, "b": 6.944, "c": 11.09, "beta": 123.69}, "sites": [["Rb", "2a", 0, 0, 0], ["Tl", "4e", 0.222, 0.0425, 0.7336], ["Mo", "2d", 0.5, 0, 0.5], ["F", "4e", 0.1987, 0.1513, 0.4908], ["F", "4e", 0.2471, 0.7333, 0.925], ["F", "4e", 0.3656, 0.0748, 0.2889]], "relaxed_in": "r²SCAN+U (U = 2.7 eV on Mo)", "starting_structure": "a calculated one from the Alexandria database"}, "values": {"sites": {"Rb": {"Vzz_1e21_V_per_m2": -5.79, "asymmetry": 0.22, "Vzz_axis": "at 43° to its shortest bond (to F)", "isotope": "87Rb", "quadrupole_coupling_size_MHz": 18.7, "highest_NQR_line_MHz": 9.43}, "Tl": {"Vzz_1e21_V_per_m2": -3.24, "asymmetry": 0.94}, "Mo": {"Vzz_1e21_V_per_m2": 1.82, "asymmetry": 0.74, "isotope": "95Mo", "quadrupole_coupling_size_MHz": 0.97, "highest_NQR_line_MHz": 0.268}, "F1": {"Vzz_1e21_V_per_m2": 5.8, "asymmetry": 0.26}, "F2": {"Vzz_1e21_V_per_m2": 6.44, "asymmetry": 0.3}, "F3": {"Vzz_1e21_V_per_m2": 6.14, "asymmetry": 0.28}}}, "ground_state": {"method": "r²SCAN+U", "program": "dft", "energy_above_hull_meV_per_atom": 0, "magnetic_order": "ferromagnetic", "kind_of_order_is_decided_in_this_method": false}, "notes_on_the_results": {"notes": ["Where the asymmetry is near 1, Vzz's sign and axis say little.", "The remaining notes are on the crystal's structure and ground state.", "The magnetic order is undecided, since the lowest states are too close to rank with confidence.", "The gap depends on the order: in r²SCAN+U and on the same k-points, another state, with opposed spins and no net moment, has a gap that is 0.07 eV wider."]}, "run_times": {"this_property": ["r²SCAN+U single point with electric field gradients (20 atoms, 96 k-points, spin-polarised): 41 s on 16 vCPUs (Intel Xeon)."]}}